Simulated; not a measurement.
{"formula": "MgZnSe2", "space_group": "Pmn2_1", "property": "electronic permittivity and Born charges", "method": {"name": "HSE06 perturbation theory, with the ions held, on the structure from r²SCAN+rVV10", "program": "dft", "known_error": "In our tests of HSE06 on 19 crystals without moments, the electronic permittivity was typically 2% from the measured one, and at worst 35% too low."}, "notes": ["Those differ slightly, which adds to the error of any difference between the runs, and can by itself fail a check.", "The indices and the reflectance, at normal incidence, hold well below the gap and above the vibrations, and the polarisability is by Clausius and Mossotti's relation. A single permittivity is a mean over directions, and the single index and the reflectance follow from the mean electronic permittivity. The principal indices are listed lowest first, and the birefringence is their spread.", "Tensors have x along a and y in the plane of a and b, and a Born tensor is that of the atom at its site's listed position, with a row for each direction of the field. An element's sites are numbered in the structure's order.", "The structure's stability wasn't tested in HSE06.", "The remaining notes are on the crystal's structure and ground state.", "The gap in r²SCAN+rVV10 is typically 20 to 30% too narrow, by our tests."], "caution": "Some of these results are doubtful; see the notes after them.", "values": {"electronic_permittivity": 5.04, "refractive_index": 2.24, "principal_refractive_indices": [2.225, 2.246, 2.262], "birefringence": 0.037, "reflectance_below_the_gap": 0.147, "electronic_polarisability_Å3_per_formula_unit": 13.3, "electronic_permittivity_tensor": [[5.05, 0, 0], [0, 4.95, 0], [0, 0, 5.12]], "born_charges_e": [{"site": "Mg", "mean": 1.92, "tensor": [[1.81, 0, 0], [0, 1.99, -0.14], [0, 0.06, 1.95]]}, {"site": "Zn", "mean": 2.04, "tensor": [[2.08, 0, 0], [0, 1.91, -0.12], [0, 0.07, 2.12]]}, {"site": "Se1", "mean": -1.95, "tensor": [[-1.77, 0, 0], [0, -2.13, 0.08], [0, 0.04, -1.96]]}, {"site": "Se2", "mean": -2.0, "tensor": [[-2.12, 0, 0], [0, -1.77, 0.09], [0, 0.03, -2.12]]}]}, "structure": {"cell": {"a": 4.079, "b": 7.131, "c": 6.657}, "sites": [["Mg", "2a", 0, 0.0864, 0], ["Zn", "2a", 0, 0.4209, 0.499], ["Se", "2a", 0, 0.0958, 0.6168], ["Se", "2a", 0, 0.4262, 0.129]], "relaxed_in": "r²SCAN+rVV10", "starting_structure": "a calculated one from the Alexandria database"}, "ground_state": {"method": "r²SCAN+rVV10", "program": "dft", "energy_above_hull_meV_per_atom": 27, "magnetic_order": "none"}, "notes_on_the_results": {"notes": ["The field's k-mesh was a little too coarse. So HSE06's response is corrected by two thirds of the change that r²SCAN shows from that mesh to a converged one, since HSE06's electronic permittivity changed by about that share in our tests. Uncorrected, the mean electronic permittivity is 4.93."]}, "run_times": {"this_property": ["HSE06 single point (8 atoms, 24 k-points): 15 s on 16 vCPUs (AMD EPYC).", "HSE06 DFPT permittivity and Born charges with their ground state (8 atoms, 24 k-points): 6.2 min on 16 vCPUs (AMD EPYC).", "r²SCAN DFPT permittivity and Born charges with their ground state (8 atoms, 24 k-points): 88 s on 4 vCPUs (AMD EPYC).", "r²SCAN DFPT permittivity and Born charges with their ground state (8 atoms, 90 k-points, further k-points of its own for the field's response): 33 s on 16 vCPUs (AMD EPYC).", "Together these used 2.0 vCPU-hours."]}}